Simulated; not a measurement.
{"formula": "Ti11Rh9Pt4", "space_group": "Cmmm", "property": "plasma frequency and Fermi velocity", "method": {"name": "r²SCAN", "program": "The DFT code and BoltzTraP2 26.3.1", "known_error": "In our tests on 28 metals, its plasma frequencies missed the measured ones by 13% in the median and were mostly too high, most of all in the magnets Fe and FeSn, at 1.7 and 2.6 times the measured."}, "notes": ["BoltzTraP2 interpolated the bands from 702 irreducible k-points. The sums over the Fermi surface are at 300 K, without spin–orbit coupling. The plasma frequency is Drude's, unscreened. All electrons are taken to have one mean free path λ, which isn't calculated. Correlations that make electrons heavier are left out.", "These are the figures of the magnetic order that is given, and can change much with that order.", "The remaining notes are on the crystal's structure and ground state.", "r²SCAN can give a metal moments that are too large, or that the real one lacks, and can choose the wrong order."], "caution": "The crystal's structure or ground state is in some doubt; see the notes after the results.", "structure": {"cell": {"a": 13.369, "b": 18.21, "c": 2.951}, "sites": [["Ti", "2a", 0, 0, 0], ["Ti", "4g", 0.1986, 0, 0], ["Ti", "4i", 0, 0.1918, 0], ["Ti", "4i", 0, 0.3779, 0], ["Ti", "8p", 0.2378, 0.1793, 0], ["Rh", "2c", 0.5, 0, 0.5], ["Rh", "8q", 0.1089, 0.1041, 0.5], ["Rh", "8q", 0.1084, 0.2755, 0.5], ["Pt", "8q", 0.1707, 0.4231, 0.5]], "relaxed_in": "r²SCAN", "starting_structure": "a calculated one from the Alexandria database"}, "values": {"plasma_frequency_eV": 2.56, "rms_fermi_velocity_1e5_m_per_s": 2.77, "resistivity_times_mean_free_path_1e-16_ohm_m2": 23.9, "lowest_plasma_frequency_eV": 1.64, "highest_plasma_frequency_eV": 3.58, "resistivity_times_mean_free_path_along_best_axis_1e-16_ohm_m2": 13.6, "resistivity_times_mean_free_path_along_worst_axis_1e-16_ohm_m2": 49.0, "spin_polarisation_of_current_percent": -5}, "ground_state": {"method": "r²SCAN", "program": "dft", "energy_above_hull_meV_per_atom": 54, "magnetic_order": "ferrimagnetic", "kind_of_order_is_decided_in_this_method": false}, "notes_on_the_results": {"notes": ["The plasma frequency is 3.58 eV along c, 2.05 along a and 1.64 along b, with a root mean square of 2.56.", "The resistivity times λ is 13.6 × 10⁻¹⁶ Ω m² along c, 31.7 along a and 49.0 along b, with a harmonic mean of 23.9.", "The mean plasma frequency is 1.76 eV for the majority spin and 1.86 eV for the minority spin, which add in squares. In these sums the two spins have 0.23 and 0.26 states per eV and atom, with root-mean-square velocities of 2.80 and 2.75 × 10⁵ m/s. With one relaxation time, the current's spin polarisation is 5%, in favour of the minority spin.", "The remaining notes are on the crystal's structure and ground state.", "The magnetic order is undecided, since the lowest states are too close to rank with confidence."]}, "run_times": {"this_property": ["r²SCAN single point with band energies, 13 runs (24 atoms, 264 k-points, spin-polarised): from 44 s (bands at 136 k-points) to 4.6 min (bands at 234 k-points) on 16 vCPUs, summing to 28 min.", "BoltzTraP2, band interpolation and Boltzmann transport, 4 runs (24 atoms): from 4 s (38 bands, 45 irreducible k-points) to 11 s (39 bands, 702 irreducible k-points) on 4 vCPUs (AMD EPYC), summing to 24 s.", "Together these used 7.5 vCPU-hours."]}}